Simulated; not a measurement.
{"formula": "C11H13BrO2Se", "space_group": "Cc", "property": "electric field gradients and quadrupole couplings", "method": {"name": "r²SCAN+rVV10", "program": "dft", "known_error": "In our tests on 74 crystals, 83 quadrupole couplings of various elements lay typically 10% from the measured ones, and within 25% four times in five, though small ones can be far off."}, "notes": ["The gradients are for atoms at rest. Vzz is the tensor's principal value of largest size. A coupling is the size of eQVzz/h, for the isotope's tabulated quadrupole moment Q (Stone, IAEA, INDC(NDS)-0833, 2021). A site's number counts its element's sites in the structure's order.", "Our tests had no ²H. Where water or a CH₃, NH₃ or NH₄ group turns, a measured coupling is an average, and can be far smaller.", "The remaining notes are on the crystal's structure and ground state.", "In a crystal of molecules, the gap in r²SCAN+rVV10 was typically 35 to 45% narrower than by G₀W₀ in our tests."], "caution": "Some of these results are doubtful; see the notes after them.", "structure": {"cell": {"a": 9.213, "b": 16.884, "c": 8.385, "beta": 118.94}, "sites": [["C", "4a", 0, 0.0603, 0], ["C", "4a", 0.0155, 0.4115, 0.7453], ["C", "4a", 0.0802, 0.3866, 0.6346], ["C", "4a", 0.1388, 0.4208, 0.9439], ["C", "4a", 0.2451, 0.0793, 0.9788], ["C", "4a", 0.2556, 0.2807, 0.0236], ["C", "4a", 0.2724, 0.1316, 0.5729], ["C", "4a", 0.2852, 0.3654, 0.992], ["C", "4a", 0.3142, 0.1028, 0.8681], ["C", "4a", 0.3464, 0.0721, 0.166], ["C", "4a", 0.4824, 0.1201, 0.9464], ["H", "4a", 0.0349, 0.3592, 0.3631], ["H", "4a", 0.0265, 0.113, 0.0856], ["H", "4a", 0.039, 0.007, 0.0839], ["H", "4a", 0.084, 0.4082, 0.0314], ["H", "4a", 0.1396, 0.2566, 0.9162], ["H", "4a", 0.169, 0.1308, 0.4347], ["H", "4a", 0.183, 0.4821, 0.9721], ["H", "4a", 0.294, 0.0539, 0.2512], ["H", "4a", 0.3268, 0.1908, 0.6067], ["H", "4a", 0.3592, 0.2421, 0.0499], ["H", "4a", 0.366, 0.0886, 0.5845], ["H", "4a", 0.4011, 0.3875, 0.1031], ["H", "4a", 0.3678, 0.4426, 0.4045], ["O", "4a", 0.0789, 0.0667, 0.89], ["O", "4a", 0.2052, 0.1097, 0.6878], ["Se", "4a", 0.3114, 0.363, 0.7696], ["Br", "4a", 0.2357, 0.2711, 0.2498]], "relaxed_in": "r²SCAN+rVV10", "starting_structure": "a measured one from the Crystallography Open Database"}, "values": {"sites": {"C1": {"Vzz_1e21_V_per_m2": 4.67, "asymmetry": 0.07}, "C2": {"Vzz_1e21_V_per_m2": 1.79, "asymmetry": 0.39}, "C3": {"Vzz_1e21_V_per_m2": -2.37, "asymmetry": 0.22}, "C4": {"Vzz_1e21_V_per_m2": 0.86, "asymmetry": 0.81}, "C5": {"Vzz_1e21_V_per_m2": -2.78, "asymmetry": 0.64}, "C6": {"Vzz_1e21_V_per_m2": 5.06, "asymmetry": 0.17}, "C7": {"Vzz_1e21_V_per_m2": 4.52, "asymmetry": 0.06}, "C8": {"Vzz_1e21_V_per_m2": 2.99, "asymmetry": 0.56}, "C9": {"Vzz_1e21_V_per_m2": -2.89, "asymmetry": 0.57}, "C10": {"Vzz_1e21_V_per_m2": 1.78, "asymmetry": 0.14}, "C11": {"Vzz_1e21_V_per_m2": 1.43, "asymmetry": 0.35}, "H1": {"Vzz_1e21_V_per_m2": 2.87, "asymmetry": 0.1, "isotope": "2H", "quadrupole_coupling_size_MHz": 0.198, "highest_NQR_line_MHz": 0.154}, "H2": {"Vzz_1e21_V_per_m2": 2.68, "asymmetry": 0.09, "isotope": "2H", "quadrupole_coupling_size_MHz": 0.185, "highest_NQR_line_MHz": 0.143}, "H3": {"Vzz_1e21_V_per_m2": 2.64, "asymmetry": 0.07, "isotope": "2H", "quadrupole_coupling_size_MHz": 0.183, "highest_NQR_line_MHz": 0.14}, "H4": {"Vzz_1e21_V_per_m2": 2.74, "asymmetry": 0.03, "isotope": "2H", "quadrupole_coupling_size_MHz": 0.189, "highest_NQR_line_MHz": 0.143}, "H5": {"Vzz_1e21_V_per_m2": 2.74, "asymmetry": 0.04, "isotope": "2H", "quadrupole_coupling_size_MHz": 0.189, "highest_NQR_line_MHz": 0.144}, "H6": {"Vzz_1e21_V_per_m2": 2.78, "asymmetry": 0.09, "isotope": "2H", "quadrupole_coupling_size_MHz": 0.192, "highest_NQR_line_MHz": 0.149}, "H7": {"Vzz_1e21_V_per_m2": 2.72, "asymmetry": 0.02, "isotope": "2H", "quadrupole_coupling_size_MHz": 0.188, "highest_NQR_line_MHz": 0.142}, "H8": {"Vzz_1e21_V_per_m2": 2.91, "asymmetry": 0.09, "isotope": "2H", "quadrupole_coupling_size_MHz": 0.201, "highest_NQR_line_MHz": 0.155}, "H9": {"Vzz_1e21_V_per_m2": 2.65, "asymmetry": 0.07, "isotope": "2H", "quadrupole_coupling_size_MHz": 0.183, "highest_NQR_line_MHz": 0.141}, "H10": {"Vzz_1e21_V_per_m2": 2.76, "asymmetry": 0.04, "isotope": "2H", "quadrupole_coupling_size_MHz": 0.191, "highest_NQR_line_MHz": 0.145}, "H11": {"Vzz_1e21_V_per_m2": 2.68, "asymmetry": 0.08, "isotope": "2H", "quadrupole_coupling_size_MHz": 0.185, "highest_NQR_line_MHz": 0.143}, "H12": {"Vzz_1e21_V_per_m2": 2.63, "asymmetry": 0.02, "isotope": "2H", "quadrupole_coupling_size_MHz": 0.182, "highest_NQR_line_MHz": 0.137}, "H13": {"Vzz_1e21_V_per_m2": 2.8, "asymmetry": 0.1, "isotope": "2H", "quadrupole_coupling_size_MHz": 0.194, "highest_NQR_line_MHz": 0.15}, "O1": {"Vzz_1e21_V_per_m2": 17.6, "asymmetry": 0.73, "isotope": "17O", "quadrupole_coupling_size_MHz": 10.9, "highest_NQR_line_MHz": 3.01}, "O2": {"Vzz_1e21_V_per_m2": 17.4, "asymmetry": 0.71, "isotope": "17O", "quadrupole_coupling_size_MHz": 10.8, "highest_NQR_line_MHz": 2.99}, "Se": {"Vzz_1e21_V_per_m2": -53.7, "asymmetry": 0.55}, "Br": {"Vzz_1e21_V_per_m2": 67.5, "asymmetry": 0.0, "Vzz_axis": "towards a neighbouring C", "isotope": "79Br", "quadrupole_coupling_size_MHz": 504, "highest_NQR_line_MHz": 252}}}, "ground_state": {"method": "r²SCAN+rVV10", "program": "dft", "energy_above_hull_meV_per_atom": 211, "magnetic_order": "none"}, "notes_on_the_results": {"notes": ["Among the atoms of Br, Vzz lies along 2 different directions.", "By Löwdin's projections, Br's p orbital along the axis of Vzz holds 1.27 electrons, and the two across it 1.96 each on average. These counts move charge from anions to cations, so they compare only between sites with like neighbours, and to about 0.03 electron. In our tests such counts followed large changes of a gradient, but not always those of about 10%.", "Where the asymmetry is near 1, Vzz's sign and axis say little.", "The remaining notes are on the crystal's structure and ground state.", "Its volume ends 6% smaller than in the measured structure from which it began. The calculation leaves out thermal and zero-point expansion."]}, "run_times": {"this_property": ["r²SCAN+rVV10 single point with electric field gradients (56 atoms, 80 k-points): 18 s on 16 vCPUs (AMD EPYC).", "r²SCAN+rVV10 single point (56 atoms, 80 k-points): 87 s on 16 vCPUs (Intel Xeon).", "Together these used 28 vCPU-minutes."]}}